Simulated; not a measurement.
{"formula": "Ru2MnSi", "space_group": "Fm-3m", "property": "plasma frequency and Fermi velocity", "method": {"name": "r²SCAN", "program": "The DFT code and BoltzTraP2 26.3.1", "known_error": "In our tests on 28 metals, its plasma frequencies missed the measured ones by 13% in the median and were mostly too high, most of all in the magnets Fe and FeSn, at 1.7 and 2.6 times the measured."}, "notes": ["BoltzTraP2 interpolated the bands from 213 irreducible k-points. The sums over the Fermi surface are at 300 K, without spin–orbit coupling, averaged over magnetic domains. The plasma frequency is Drude's, unscreened. All electrons are taken to have one mean free path λ, which isn't calculated. Correlations that make electrons heavier are left out.", "These are the figures of the magnetic order that is given, and can change much with that order.", "The remaining notes are on the crystal's structure and ground state.", "r²SCAN can give a metal moments that are too large, or that the real one lacks, and can choose the wrong order."], "caution": "The crystal's structure or ground state is in some doubt; see the notes after the results.", "values": {"plasma_frequency_eV": 3.88, "rms_fermi_velocity_1e5_m_per_s": 3.86, "resistivity_times_mean_free_path_1e-16_ohm_m2": 13.4}, "structure": {"cell": {"a": 5.883}, "sites": [["Ru", "8c", 0.25, 0.25, 0.25], ["Mn", "4a", 0, 0, 0], ["Si", "4b", 0.5, 0.5, 0.5]], "relaxed_in": "r²SCAN", "starting_structure": "a calculated one from the Materials Cloud three-dimensional crystals database, as copied in the data set Massive Atomic Diversity"}, "ground_state": {"method": "r²SCAN", "program": "dft", "energy_above_hull_meV_per_atom": 0, "magnetic_order": "antiferromagnetic"}, "notes_on_the_results": {"notes": ["The remaining notes are on the crystal's structure and ground state.", "In its magnetic order, a distortion shifts atoms by up to 0.01 Å, which is averaged out in the structure that is given."]}, "run_times": {"this_property": ["r²SCAN single point with band energies, 3 runs (8 atoms, 864 k-points, spin-polarised): from 20 s (bands at 98 k-points) to 27 s (bands at 320 k-points) on 16 vCPUs (AMD EPYC), summing to 69 s.", "BoltzTraP2, band interpolation and Boltzmann transport, 2 runs (8 atoms, 12 bands): 6 s (98 irreducible k-points) and 6 s (213 irreducible k-points) on 4 vCPUs (Intel Xeon).", "Together these used 19 vCPU-minutes."]}}